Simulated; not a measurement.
{"formula": "Sr2Rh3Sb4", "space_group": "Fmmm", "property": "magnetic moments under pressure", "method": {"name": "r²SCAN, from cells of slightly less and more volume with the shape and atoms relaxed, at 0 K", "program": "dft", "known_error": "In our tests of r²SCAN on three strongly magnetic metals, the net moment's fall with pressure was within 12% of the measured one in two of them, but three times too small in YFe₂, and in 29 crystals whose d ln m/d ln V was 1 or more, another meta-GGA found no magnetic order in half, and typically differed by a factor of two in the rest."}, "notes": ["The values leave out spin–orbit coupling.", "The remaining notes are on the crystal's structure and ground state.", "The magnetic orders were compared without spin–orbit coupling, which is strong on Rh, and can change which is lowest."], "caution": "The crystal's structure or ground state is in some doubt; see the notes after the results.", "values": {"log_moment_slope_with_log_volume": 6.73, "hydrostatic_bulk_modulus_GPa": 46.1}, "structure": {"cell": {"a": 6, "b": 10.667, "c": 13.556}, "sites": [["Sr", "8i", 0, 0, 0.3681], ["Rh", "4a", 0, 0, 0], ["Rh", "8e", 0.25, 0.25, 0], ["Sb", "16m", 0, 0.1625, 0.1451]], "relaxed_in": "r²SCAN", "starting_structure": "a calculated one from the Alexandria database"}, "ground_state": {"method": "r²SCAN", "program": "dft", "energy_above_hull_meV_per_atom": 122, "magnetic_order": "ferromagnetic", "kind_of_order_is_decided_in_this_method": false}, "notes_on_the_results": {"notes": ["With 2% less and more volume (steps of 0.02 in ln V), and the shape and atoms relaxed, in the same magnetic order, the pressure changes by +0.98 and −0.86 GPa, which is a bulk modulus of 46.1 GPa. Each 1% of volume changes a by 0.28%, b by 0.21% and c by 0.51%.", "The integral of the spin density's size, which is 0.11 μB per atom, changes by −14.89% when squeezed and by +12.02% when stretched, so d ln m/d ln V is 6.73. The net moment changes by −0.108 and +0.089 μB per formula unit.", "The remaining notes are on the crystal's structure and ground state.", "The magnetic order is undecided, since the lowest states are too close to rank with confidence. DFT often gives a metal weak moments that the real one lacks, so this one's may not be real."]}, "run_times": {"this_property": ["r²SCAN relaxation in a fixed cell, 8 runs (9 atoms, 8×8×8 k-mesh, spin-polarised): from 46 s (3 steps) to 71 s (4 steps) on 16 vCPUs (Intel Xeon), summing to 7.9 min."]}}